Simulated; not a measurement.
{"formula": "RbEuSiS4", "space_group": "P2_12_12_1", "property": "relaxed structure and formation energy", "method": {"name": "r²SCAN+rVV10", "program": "dft", "known_error": "On compounds with a large volume per atom in our tests, it missed measured formation enthalpies by 0.06 eV per atom and volumes by 1.7% on average. Its competing phases and elements may have used one too. Put on one zero, their energies agreed within 0.13 meV per atom in nine of ten, but about one magnetic run in fifty ended in another state."}, "notes": ["A learned potential took the relaxation's first steps, and DFT finished it. No distortion of lower symmetry was looked for, except any that an order of spins or orbitals brings, so the crystal may be unstable against one.", "The hull is built from a list of measured and predicted phases of these elements, in the same method. Most of those were relaxed by a learned potential and then loosely by DFT, which in a few left the potential's cell as it was.", "A label such as S1 counts that element's sites, in the structure's order.", "r²SCAN can make the volume of a compound of divalent Eu 5% too small. It also binds trivalent Eu too weakly, by about 0.6 eV for each Eu atom beyond its usual error, in our test against measurement."], "caution": "Some of these results are doubtful; see the notes after them.", "values": {"formation_energy_eV_per_atom": -1.508, "energy_above_hull_meV_per_atom": 0, "cohesive_energy_eV_per_atom": 4.42, "band_gap_eV": 0.0, "states_at_fermi_level_per_eV_per_atom": 0.2, "unenhanced_sommerfeld_coefficient_mJ_per_K2_per_mol_of_atoms": 0.47, "density_g_per_cm3": 3.58, "volume_Å3_per_atom": 26.1, "magnetic_order": "ferromagnetic", "kind_of_order_is_decided_in_this_method": false, "net_moment_μB_per_formula_unit": 6.0, "dimensions_of_bonding": 3, "is_polar": false, "nearest_neighbours_Å": {"Si–S": 2.1, "Eu–S": 2.84, "Rb–S": 3.3}, "neighbours": {"Rb": "8 S at 3.30 to 3.63 Å [1 more S at 4.18 Å]", "Eu": "7 S at 2.84 to 2.97 Å", "Si": "4 S (1 at 2.10, 2 at 2.12 and 1 at 2.13 Å) [SiS₄ tetrahedron, angles 104 to 115°]", "S1": "1 Si at 2.10 Å, 1 Eu at 2.85 Å and 3 Rb (1 at 3.43, 1 at 3.44 and 1 at 3.53 Å)", "S2 and S3": "1 Si at 2.12 Å, 2 Eu at 2.86 to 2.97 Å and 2 Rb at 3.41 to 3.63 Å", "S4": "1 Si at 2.13 Å, 2 Eu at 2.84 and 2.94 Å and 1 Rb at 3.30 Å"}, "shortest_distances_of_other_pairs_Å": {"Eu–Si": 3.41, "Rb–Si": 3.85}, "lowest_mixture_of_other_formulas": [{"formula": "Rb2Si2S5", "space_group": "C2/c", "share_of_atoms": 0.643, "formation_energy_eV_per_atom": -1.181, "structure_is_by_analogy": true}, {"formula": "Eu3S4", "space_group": "I-43d", "share_of_atoms": 0.333, "formation_energy_eV_per_atom": -2.247, "structure_is_from": "the Materials Project"}, {"formula": "S", "share_of_atoms": 0.024}], "energy_above_that_mixture_meV_per_atom": 0}, "measured": ["Measured on RbEuSiS4 (orthorhombic): density 3.628 g/cm³ (X-ray density)."], "structure": {"cell": {"a": 6.486, "b": 6.684, "c": 16.856}, "sites": [["Rb", "4a", 0.0253, 0.0064, 0.0329], ["Eu", "4a", 0.2122, 0.0327, 0.7764], ["Si", "4a", 0.2141, 0.5143, 0.1612], ["S", "4a", 0.0418, 0.0147, 0.4153], ["S", "4a", 0.0687, 0.2544, 0.6392], ["S", "4a", 0.1113, 0.7527, 0.6484], ["S", "4a", 0.1129, 0.5611, 0.2797]], "relaxed_in": "r²SCAN+rVV10", "before_relaxation": {"source": "a calculated one from the Materials Project", "space_group": "P2_12_12_1", "cell": {"a": 6.492, "b": 6.671, "c": 17.243}, "sites": [["Rb", "4a", 0.0151, 0.0047, 0.0329], ["Eu", "4a", 0.2088, 0.02, 0.7739], ["Si", "4a", 0.2102, 0.5121, 0.1626], ["S", "4a", 0.046, 0.0089, 0.4115], ["S", "4a", 0.0756, 0.2536, 0.6405], ["S", "4a", 0.1057, 0.7484, 0.6472], ["S", "4a", 0.1174, 0.5559, 0.2795]]}}, "notes_on_the_results": {"notes": ["The states at the Fermi level are averaged over about 0.1 eV. Its bands overlap so little that this average may be what gives it most of them, so they and the Sommerfeld coefficient are only rough.", "Through its 7 S, Eu shares edges with 2 Eu and 3 Si, and corners with 2 Eu and 1 Si. Through its 4 S, Si shares edges with 3 Eu, and a corner with 1 Eu. That count leaves out Rb.", "The formation energy is relative to bcc Rb, distorted bcc Eu (antiferromagnetic in r²SCAN+rVV10), diamond Si and orthorhombic S₈.", "Learned potentials relaxed some other structures of this formula and put them higher, and DFT didn't calculate them, so one may still be lower. The nearest is in space group Pnma, and is estimated to lie about 5 meV per atom higher.", "The relaxed crystal is itself among the listed phases, one from the Materials Project, and the Materials Project or the COD lists a sample in its space group.", "Its Eu has a moment of about 6 μB, which marks it as trivalent, or nearly so. The real trivalent ion has no moment in its ground state, since its orbital moment, which is left out here, cancels its spin. r²SCAN+rVV10 also puts its one empty majority-spin 4f level at or just above the Fermi level, which closes any real gap or makes it far too narrow.", "The magnetic order is undecided, since the lowest states are too close to rank with confidence.", "Any gap is under 0.05 eV, as the valence and conduction bands touch or nearly do. r²SCAN puts europium's filled 4f states too high, which often closes a gap, and then makes its magnetic order unreliable. In that functional the crystal's electrons nearly fill whole bands, so the real one may well be a semiconductor.", "r²SCAN+rVV10 can choose the wrong magnetic order in a metal."]}, "run_times": {"relaxation_and_ground_state": ["The learned potential PET-OMat, first guess at the structure, which DFT may not use (28 atoms): 12 s on 4 vCPUs (AMD EPYC).", "r²SCAN+rVV10 single point, 22 runs (spin-polarised): from 30 s (28 atoms, 18 k-points) to 6.7 min (56 atoms, 64 k-points) on 16 vCPUs (AMD EPYC), summing to 29 min.", "r²SCAN+rVV10 relaxation (28 atoms, 60 k-points, spin-polarised, 6 steps): 2.1 min on 16 vCPUs (AMD EPYC).", "r²SCAN+rVV10 single point with band energies, 3 runs (28 atoms, 128 k-points, spin-polarised): from 1.8 min (bands at 11 k-points) to 3.3 min (bands at 85 k-points) on 16 vCPUs (AMD EPYC), summing to 7.2 min.", "Together these used 10 vCPU-hours."]}}